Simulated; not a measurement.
{"material": "P6/mmm YCo₅(0001) on Im-3m Na(100)", "family": "joints between two conductors", "design": {"substrate": "Na", "film": "YCo5", "fit": 1}, "method": "One abrupt interface between two stoichiometric slabs in vacuum, at 0 K, with the film strained to the substrate. Indices are on the axes of each space group's standard setting. Each crystal was relaxed beforehand in r²SCAN+rVV10 in VASP. The learned potential PET-MAD ranked its faces and endings, and with D3 chose the arrangement, and but for magnetic metals and some other magnets set the film's thinning and inner displacements and each slab's far face, which DFT holds as they are. r²SCAN+rVV10 in our DFT code (PAW, 480 eV, dipole correction) relaxed up to 6 Å on each side of the interface, and the same atoms of each slab alone, for up to three pairs of endings. The values are those of the pair with the highest work of separation less the cost of its two cuts, which is the potential's less what the bare slabs gain in DFT.", "check_against_measurements": {"summary": "The works were compared with published values for 30 pairs. The 6 pairs of solid elements, whose values rest on estimated surface energies, were 0.27 J/m² off (root mean square), but the 24 of a metal on a carbide, nitride or boride, mostly measured as liquid drops and then raised by 28% (the median by which the solid metals' calculated surface energies exceed their liquids' measured surface tensions), were 1.3 J/m² too high on average, and their differences hardly beat predicting none (1.15 against 1.26 J/m²). The work functions of 41 faces, nearly all of elements, were 0.31 eV off, and 0.11 eV too low on average. Works between other compounds, and the distance, are unchecked. About a fifth of the library was added after this comparison: most of its magnets, ordered alloys and semimetals, every crystal of over 24 atoms, and those with Pr, Nd or a noble gas.", "properties": {"work of separation": {"bar": "missed, with an error in a change of 1.18 J/m², against a bar of 0.45 and 1.44 for predicting no change", "least_change_taken_as_resolved": "1.45 J/m²"}, "contact potential": {"bar": "missed, with an error in a change of 0.41 eV, against a bar of 0.30 and 0.82 for predicting no change", "least_change_taken_as_resolved": "0.45 eV"}}}, "warnings": ["r²SCAN often makes a magnetic metal's moments too large, as it may YCo₅'s.", "Nothing tests how far the two crystals would react in time, or whether this interface could be grown. Other faces, endings or oxygen contents can give very different values."], "caution": "Some of these results are doubtful; see the notes after them.", "substrate": {"formula": "Na", "space_group": "Im-3m", "lattice_lengths_A": [4.183, 4.183, 4.183], "face": "(100)", "cells_in_the_ending": 1, "outer_planes_before_relaxing": "Na, Na at 2.1 Å", "bare_work_function_eV": 2.68}, "film": {"formula": "YCo5", "space_group": "P6/mmm", "lattice_lengths_A": [4.921, 4.921, 3.888], "face": "(0001)", "cells_in_the_ending": 1, "outer_planes_before_relaxing": "Co₃, YCo₂ at 1.9 Å", "on_the_relaxed_bare_face": "each element's outermost atom lies at a depth of 0.0 Å for Co and 1.9 Å for Y", "note": "The lattice lengths are the unstrained crystal's, and the bare levels the strained film's.", "bare_work_function_eV": 4.55}, "fit": "5 cells of YCo₅(0001) on 6 of Na(100), with [1-100] along [001], in 105.0 Å² and 126 atoms; the film is strained by +2.0% and −1.8% in the plane and −0.1% along its normal", "values": {"work_of_separation_J_per_m2": 1.45, "shortest_distance_across_A": 2.82, "contact_potential_eV": 1.88}, "standard_errors": {}, "definitions": {"work_of_separation_J_per_m2": "The energy to part the interface into two relaxed slabs, with the film still strained.", "shortest_distance_across_A": "The shortest distance between an atom of the substrate and one of the film.", "contact_potential_eV": "The film's work function less the substrate's, on the bare faces that join."}, "search": ["the learned potential PET-MAD, with D3's dispersion, relaxed 32 placings of 2 pairs of endings, and has a work of separation of 1.87 J/m² for this one", "YCo₅ ends, before relaxing and in one cell of its face, in Co₃, YCo₂ at 1.9 Å", "the potential has no spin, and was given Ni in place of Co", "in the search, magnetic YCo₅ kept its bulk's structure throughout"], "other_endings": ["in the same DFT with YCo₅ ending in YCo₂, Co₃ at 1.9 Å, which ranks 0.37 J/m² behind: contact potential +1.23 eV and work of separation 1.07 J/m², with a bare work function of 3.91 eV for YCo₅ and Co–Na nearest across (its joined cell's furthest atom, of Na, moved 1.39 Å; less sure, for a rearranged joined cell)"], "bonding": "shortest distance across 2.82 Å (Co–Na, the film's atom first); contacts within 1.17 times their covalent radii and 0.7 Å of both atoms' shortest: Co–Na 44.8 per nm² at 2.82–3.41 Å, Y–Na 3.8 per nm² at 3.51–3.54 Å", "magnetism": ["bulk YCo₅ is ferromagnetic, with 0.5 µB on Y (opposed) and 1.7 to 1.8 µB on Co and 7.8 µB for each formula unit, which came lowest from 10 collinear starts in VASP's r²SCAN before it was relaxed, by 117 meV for each magnetic atom; longer and non-collinear orders weren't tried, and the real crystal's may differ", "in our DFT code's spheres, which differ from VASP's, its magnetic atoms nearest the interface have 1.8 to 1.9 µB on Co, against 1.9 to 2.0 µB on Co at the bare face; inside the slab they have 1.8 µB on Co", "with spins started as in the bulk, the joined cell has 120.3 µB, and its parts 122.1"], "moments_of_the_structures_atoms_bohr_magnetons": [-0.01, -0.0, -0.0, 0.0, -0.0, -0.03, -0.0, -0.0, -0.0, -0.0, -0.0, -0.01, -0.01, -0.0, -0.0, -0.0, -0.02, -0.03, -0.0, -0.0, -0.0, 0.0, -0.01, -0.04, -0.01, -0.0, -0.0, 0.0, -0.01, -0.03, -0.01, -0.0, -0.0, 0.0, -0.0, -0.03, -0.25, 1.9, 1.9, 1.84, 1.88, 1.84, -0.23, 1.83, 1.84, 1.83, 1.87, 1.82, -0.22, 1.81, 1.84, 1.89, 1.91, 1.91, -0.25, 1.9, 1.9, 1.84, 1.88, 1.84, -0.23, 1.83, 1.84, 1.84, 1.88, 1.83, -0.23, 1.83, 1.81, 1.9, 1.89, 1.9, -0.25, 1.9, 1.9, 1.84, 1.88, 1.84, -0.23, 1.84, 1.83, 1.83, 1.88, 1.82, -0.22, 1.83, 1.8, 1.85, 1.92, 1.9, -0.25, 1.9, 1.9, 1.84, 1.88, 1.84, -0.23, 1.84, 1.83, 1.82, 1.86, 1.83, -0.23, 1.79, 1.85, 1.93, 1.89, 1.9, -0.25, 1.9, 1.9, 1.84, 1.88, 1.84, -0.23, 1.83, 1.84, 1.82, 1.87, 1.83, -0.22, 1.81, 1.8, 1.89, 1.92, 1.85], "structure": {"cell_A": [[-8.367, 0.0, 0.0], [-4.183, -12.55, 0.0], [0.0, 0.0, 34.56]], "symbols": "Na Na Na Na Na Na Na Na Na Na Na Na Na Na Na Na Na Na Na Na Na Na Na Na Na Na Na Na Na Na Na Na Na Na Na Na Y Co Co Co Co Co Y Co Co Co Co Co Y Co Co Co Co Co Y Co Co Co Co Co Y Co Co Co Co Co Y Co Co Co Co Co Y Co Co Co Co Co Y Co Co Co Co Co Y Co Co Co Co Co Y Co Co Co Co Co Y Co Co Co Co Co Y Co Co Co Co Co Y Co Co Co Co Co Y Co Co Co Co Co Y Co Co Co Co Co", "substrate_atoms": 36, "positions_from_the_learned_potential_A": [[-6.27, -6.27, 6.71], [-8.37, -8.36, 8.87], [-6.27, -6.27, 10.94], [-8.49, -8.18, 12.94], [-6.09, -6.57, 15.28], [-8.47, -7.43, 16.72], [-6.27, -2.09, 6.71], [-8.37, -4.18, 8.87], [-6.27, -2.09, 10.94], [-8.2, -4.04, 12.78], [-5.94, -2.3, 15.33], [-9.44, -4.77, 15.56], [-10.45, -6.27, 6.71], [-4.18, -8.36, 8.87], [-10.46, -6.27, 10.94], [-4.3, -8.57, 12.82], [-2.91, -7.28, 15.5], [-4.31, -9.82, 16.71], [-2.09, -2.09, 6.71], [-4.18, -4.18, 8.87], [-2.09, -2.09, 10.94], [-4.05, -4.35, 12.96], [-2.68, -1.92, 15.36], [-4.25, -4.67, 16.7], [-6.27, -10.45, 6.71], [-8.37, -12.55, 8.87], [-6.27, -10.46, 10.94], [-8.41, -12.51, 12.87], [-6.82, -10.13, 15.35], [-8.47, -12.34, 16.74], [-10.45, -10.45, 6.71], [-12.55, -12.55, 8.87], [-10.46, -10.46, 10.94], [-4.26, -12.52, 13.43], [-10.18, -10.42, 15.29], [-8.43, -2.12, 16.71], [-8.46, -12.29, 27.85], [-11.25, -12.29, 27.85], [-5.67, -2.25, 27.85], [-6.37, -3.51, 25.9], [-4.28, -12.29, 25.9], [-6.37, -1.0, 25.9], [-8.46, -12.29, 23.96], [-11.25, -12.29, 23.96], [-5.67, -2.25, 23.96], [-6.37, -3.51, 22.02], [-4.28, -12.29, 22.02], [-6.37, -1.0, 22.02], [-8.46, -12.29, 20.08], [-11.25, -12.29, 20.08], [-5.67, -2.25, 20.08], [-6.37, -3.51, 18.13], [-4.28, -12.29, 18.13], [-6.37, -1.0, 18.13], [-8.46, -2.25, 27.85], [-2.89, -2.25, 27.85], [-9.86, -4.76, 27.85], [-2.19, -6.02, 25.9], [-4.28, -2.25, 25.9], [-2.19, -3.51, 25.9], [-8.46, -2.25, 23.96], [-2.89, -2.25, 23.96], [-9.86, -4.76, 23.96], [-2.19, -6.02, 22.02], [-4.28, -2.25, 22.02], [-2.19, -3.51, 22.02], [-8.46, -2.25, 20.08], [-2.89, -2.25, 20.08], [-9.86, -4.76, 20.08], [-2.19, -6.02, 18.13], [-4.28, -2.25, 18.13], [-2.19, -3.51, 18.13], [-8.46, -7.27, 27.85], [-2.89, -7.27, 27.85], [-9.86, -9.78, 27.85], [-10.55, -11.04, 25.9], [-4.28, -7.27, 25.9], [-10.55, -8.53, 25.9], [-8.46, -7.27, 23.96], [-2.89, -7.27, 23.96], [-9.86, -9.78, 23.96], [-10.55, -11.04, 22.02], [-4.28, -7.27, 22.02], [-10.55, -8.53, 22.02], [-8.46, -7.27, 20.08], [-2.89, -7.27, 20.08], [-9.86, -9.78, 20.08], [-10.55, -11.04, 18.13], [-4.28, -7.27, 18.13], [-10.55, -8.53, 18.13], [-4.28, -4.76, 27.85], [-7.07, -4.76, 27.85], [-5.67, -7.27, 27.85], [-6.37, -8.53, 25.9], [-8.46, -4.76, 25.9], [-6.37, -6.02, 25.9], [-4.28, -4.76, 23.96], [-7.07, -4.76, 23.96], [-5.67, -7.27, 23.96], [-6.37, -8.53, 22.02], [-8.46, -4.76, 22.02], [-6.37, -6.02, 22.02], [-4.28, -4.76, 20.08], [-7.07, -4.76, 20.08], [-5.67, -7.27, 20.08], [-6.37, -8.53, 18.13], [-8.46, -4.76, 18.13], [-6.37, -6.02, 18.13], [-4.28, -9.78, 27.85], [-7.07, -9.78, 27.85], [-5.67, -12.29, 27.85], [-2.19, -1.0, 25.9], [-8.46, -9.78, 25.9], [-6.37, -11.04, 25.9], [-4.28, -9.78, 23.96], [-7.07, -9.78, 23.96], [-5.67, -12.29, 23.96], [-2.19, -1.0, 22.02], [-8.46, -9.78, 22.02], [-6.37, -11.04, 22.02], [-4.28, -9.78, 20.08], [-7.07, -9.78, 20.08], [-5.67, -12.29, 20.08], [-2.19, -1.0, 18.13], [-8.46, -9.78, 18.13], [-6.37, -11.04, 18.13]], "relaxed_positions_A": [[-6.27, -6.27, 6.71], [-8.37, -8.36, 8.87], [-6.27, -6.27, 10.94], [-8.5, -8.18, 12.91], [-6.12, -6.49, 15.16], [-8.46, -7.46, 16.65], [-6.27, -2.09, 6.71], [-8.37, -4.18, 8.87], [-6.27, -2.09, 10.94], [-8.18, -4.05, 12.76], [-5.92, -2.31, 15.19], [-9.39, -4.76, 15.52], [-10.45, -6.27, 6.71], [-4.18, -8.36, 8.87], [-10.46, -6.27, 10.94], [-4.31, -8.56, 12.79], [-2.91, -7.28, 15.41], [-4.35, -9.88, 16.58], [-2.09, -2.09, 6.71], [-4.18, -4.18, 8.87], [-2.09, -2.09, 10.94], [-4.04, -4.33, 12.92], [-2.63, -1.9, 15.24], [-4.21, -4.63, 16.57], [-6.27, -10.45, 6.71], [-8.37, -12.55, 8.87], [-6.27, -10.46, 10.94], [-8.42, -12.51, 12.83], [-6.84, -10.16, 15.22], [-8.51, -12.37, 16.62], [-10.45, -10.45, 6.71], [-12.55, -12.55, 8.87], [-10.46, -10.46, 10.94], [-4.25, -12.53, 13.38], [-10.2, -10.43, 15.19], [-8.39, -2.02, 16.62], [-8.47, -12.3, 27.92], [-11.26, -12.3, 27.92], [-5.68, -2.26, 27.92], [-6.38, -3.51, 25.97], [-4.28, -12.3, 25.97], [-6.38, -1.0, 25.97], [-8.47, -12.3, 24.03], [-11.26, -12.3, 24.03], [-5.68, -2.26, 24.03], [-6.37, -3.51, 22.08], [-4.28, -12.3, 22.09], [-6.37, -1.01, 22.1], [-8.45, -12.21, 20.14], [-11.2, -12.38, 20.15], [-5.7, -2.2, 20.13], [-6.35, -3.54, 18.19], [-4.28, -12.24, 18.22], [-6.33, -0.99, 18.24], [-8.47, -2.26, 27.92], [-2.89, -2.26, 27.92], [-9.86, -4.77, 27.92], [-2.19, -6.02, 25.97], [-4.28, -2.26, 25.97], [-2.19, -3.51, 25.97], [-8.47, -2.26, 24.03], [-2.89, -2.26, 24.03], [-9.86, -4.77, 24.03], [-2.21, -6.02, 22.08], [-4.28, -2.25, 22.08], [-2.2, -3.52, 22.08], [-8.47, -2.29, 20.15], [-2.89, -2.25, 20.12], [-9.89, -4.76, 20.12], [-2.17, -6.03, 18.18], [-4.28, -2.27, 18.15], [-2.12, -3.45, 18.16], [-8.47, -7.28, 27.92], [-2.89, -7.28, 27.92], [-9.86, -9.79, 27.92], [-10.56, -11.04, 25.97], [-4.28, -7.28, 25.97], [-10.56, -8.53, 25.97], [-8.47, -7.28, 24.03], [-2.89, -7.28, 24.03], [-9.86, -9.79, 24.03], [-10.55, -11.04, 22.09], [-4.29, -7.29, 22.07], [-10.56, -8.52, 22.08], [-8.47, -7.24, 20.15], [-2.87, -7.31, 20.1], [-9.88, -9.71, 20.13], [-10.58, -11.05, 18.24], [-4.29, -7.24, 18.11], [-10.61, -8.58, 18.19], [-4.28, -4.77, 27.92], [-7.07, -4.77, 27.92], [-5.68, -7.28, 27.92], [-6.38, -8.53, 25.97], [-8.47, -4.77, 25.97], [-6.38, -6.02, 25.97], [-4.28, -4.77, 24.03], [-7.07, -4.77, 24.03], [-5.68, -7.28, 24.03], [-6.37, -8.53, 22.09], [-8.47, -4.77, 22.08], [-6.37, -6.03, 22.08], [-4.3, -4.77, 20.09], [-7.09, -4.75, 20.16], [-5.72, -7.34, 20.11], [-6.34, -8.55, 18.18], [-8.46, -4.76, 18.22], [-6.31, -5.98, 18.2], [-4.28, -9.79, 27.92], [-7.07, -9.79, 27.92], [-5.68, -12.3, 27.92], [-2.19, -1.0, 25.97], [-8.47, -9.79, 25.97], [-6.38, -11.04, 25.97], [-4.28, -9.79, 24.03], [-7.07, -9.79, 24.03], [-5.68, -12.3, 24.03], [-2.19, -1.01, 22.09], [-8.46, -9.77, 22.08], [-6.37, -11.03, 22.08], [-4.27, -9.86, 20.12], [-7.02, -9.68, 20.11], [-5.69, -12.36, 20.15], [-2.22, -0.98, 18.23], [-8.46, -9.86, 18.13], [-6.42, -11.09, 18.23]], "largest_force_eV_per_A": 0.064}, "notes_on_the_results": {"warnings": ["The joined cell has rearranged, moving an atom of Na in Na by 2.1 Å, and another search could end elsewhere.", "In the joined cell, through much of the slab of Na, some distances between neighbours have changed by about 0.3 Å beyond any strain, so it may no longer have the structure that is named."]}, "run_times": ["structure search with the learned potential PET-MAD and D3 (126 atoms): 262 s on 16 vCPUs (AMD EPYC).", "r²SCAN+rVV10 relaxation of a slab in our DFT code, 5 runs (36 to 126 atoms): 24 to 3,049 s each on 16 vCPUs (AMD EPYC).", "r²SCAN+rVV10 single point of a slab in our DFT code, 4 runs (90 to 126 atoms): 107 to 1,675 s each on 60 vCPUs (Intel Xeon).", "r²SCAN+rVV10 single point of a slab in our DFT code (36 atoms): 24 s on 16 vCPUs (AMD EPYC)."]}